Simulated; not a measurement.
{"material": "WGe₂ on Ga₂AsSb(110)", "family": "semiconductors under one contact", "design": {"semiconductor": "Ga2AsSb", "face": "(110)", "contact": "WGe2"}, "name": "WGe₂ on Ga₂AsSb(110)", "semiconductor": "Ga2AsSb", "semiconductor_face": "(110)", "contact": "WGe2", "contact_structure": "MoSi₂ type", "contact_space_group": "I4/mmm", "spin": "none, so any magnetic order is left out", "terminating_element": null, "segregated_element": null, "method": "Periodic cells of alternating semiconductor and contact, each with two interfaces and its own orientation of the contact, which takes the strain. The learned potential PET-MAD chose each cell's endings and arrangement. Our DFT code then relaxed all but the semiconductor's middle in r²SCAN (PAW, 480 eV). A barrier joins r²SCAN's Fermi level to the bulk's HSE06 band edges through the electrostatic potential in that middle, with spin–orbit coupling in the valence edge. It and the interface energy are means of the cell's two interfaces. The interface energy is against the bulk semiconductor and the strained contact, whose strain energy is the learned potential's, at the chemical potentials given, which are in the middle of any range that is left free, and against the pure element for any added atoms. That with no reservoir has each cell at the potentials that favour it least, of those that the two crystals allow with the difference between the two mixed elements held as given. A relaxation has settled once its forces are under 0.12 eV/Å and the next step promises under 0.03 eV, or once they are under 0.35 eV/Å and two steps have gained under 0.03 eV.", "check_against_measurements": {"summary": "The calculated electron barriers were compared with 84 published values, for cleanly laid metals and a few silicides on 16 semiconductors, and their difference between two semiconductors under one contact was 0.42 eV off (root mean square), or 0.38 eV without two partly finished cases. Diamond, SiC, GaN and ZnO were then set aside, as their barriers had been 0.6 to 1.2 eV off in separate checks of changing the contact, and on the other eleven it was 0.30 eV off, against 0.58 eV for predicting none, with barriers that were 0.16 eV too low on average, and nearly 0.4 eV on ZnS, ZnTe and CdTe. The difference between two contacts on one III–V crystal was worse than predicting none, and so was that between two nitrides or other such compounds on Si or Ge. On Ge, counting a later comparison, six of the seven contacts that were calculated under 0.35 eV measure 0.49 to 0.60. The ordered alloys, InAs, GaSb, AlSb, AlP, BP, BAs, BeTe, CdSe, the polar faces of CdS, compound contacts on any of these but Si and Ge, hole barriers, interface energies and the effect of changing the face are unchecked.", "properties": {"electron barrier": {"bar": "missed, with an error in a change of 0.42 eV, against a bar of 0.40 and 1.50 for predicting no change, once two partly finished cases are counted", "least_change_taken_as_resolved": "0.45 eV"}}, "failed": {"a barrier's change between two contacts on one III–V crystal": "an error in a change of 0.22 eV, against a bar of 0.40 and 0.17 for predicting no change", "a barrier's change between two nitrides or other such compounds on Si or Ge": "an error in a change of 0.36 eV, against a bar of 0.40 and 0.26 for predicting no change"}}, "notes": ["arsenic's chemical potential is against its layers as r²SCAN relaxed them, which lie much further apart than in grey arsenic", "every interface is clean and at 0 K; the search lets the outer 3 to 4 Å of each crystal mix, which for a reactive metal can take up most or all of the contact, as that may be only 11 Å thick", "the search is short and can miss the lowest arrangement, and the barriers have no image lowering or band bending", "the k-mesh is shifted to leave out the zone's centre, so states at a band's very edge aren't sampled; a negative barrier means that the Fermi level lies in the band, and its size is rough", "VASP supplied the band edges' small steps from the k-mesh to the true extrema, and the spin–orbit shift", "the two mixed elements' chemical potentials differ as the energies of formation of GaAs and GaSb do, or as nearly as the contact allows", "Ga₂AsSb is an ordered crystal, which stands for the alloy with equal parts", "a parent compound's calculated gap is 0.2 to 0.4 eV too narrow, so this crystal's is probably narrower than the real alloy's"], "caution": "Some of these results are doubtful; see the notes after them.", "electron_barrier_eV": 0.15, "hole_barrier_eV": 0.26, "hse06_band_gap_eV": 0.41, "interface_energy_J_per_m2": 1.14, "interface_energy_with_no_reservoir_J_per_m2": 1.2, "values_are": "means over the cells", "cells_without_a_result": 0, "barrier_standard_error_eV": 0.11, "barrier_standard_error_is": "from these cells' scatter", "chemical_potentials_against_the_elements_eV": {"Ga": -0.2, "As": -0.63, "Sb": -0.2, "W": 0.13, "Ge": 0.13}, "cells": [{"contact_face": "(001)", "contact_strains_percent": [2.6, -3.3], "area_angstrom2": 98.6, "formula": "As25Ga52Ge73Sb28W36", "electron_barrier_eV": -0.02, "hole_barrier_eV": 0.43, "interface_energy_J_per_m2": 0.99, "k_mesh": [4, 4, 1], "largest_force_eV_per_angstrom": 0.086, "relaxation_settled": true, "thickest_mixed_layer_angstrom": 0.1, "contact_atoms": 109, "contact_atoms_over_3.6_angstrom_from_the_semiconductors": 86, "structure_from_the_learned_potential": {"lattice_angstrom": [[8.351, 5.905, 0.0], [-8.351, 5.905, 0.0], [5.434, -1.209, 45.274]], "species": ["Ge", "Ge", "Ge", "Ge", "Ge", "Ge", "Ge", "Ge", "Ge", "W", "W", "W", "W", "W", "W", "W", "W", "W", "Ge", "Ge", "Ge", "Ge", "Ge", "Ge", "Ge", "Ge", "Ge", "As", "Ga", "Ga", "Ga", "Sb", "Sb", "Sb", "Ga", "Sb", "As", "As", "As", "As", "Ga", "Ga", "Ga", "Ga", "Ga", "Ga", "Ga", "Ga", "Sb", "Sb", "Sb", "Sb", "As", "Ga", "As", "Ga", "As", "Ga", "As", "Ga", "Ga", "Sb", "Ga", "Sb", "Ga", "Sb", "Ga", "Sb", "As", "Ga", "As", "Ga", "As", "Ga", "As", "Ga", "Ga", "Sb", "Ga", "Sb", "Ga", "Sb", "Ga", "Sb", "As", "Ga", "As", "Ga", "As", "Ga", "As", "Ga", "Ga", "Sb", "Ga", "Sb", "Ga", "Sb", "Ga", "Sb", "As", "As", "As", "As", "Ga", "Ga", "Ga", "Ga", "Ga", "Ga", "Ga", "Ga", "Sb", "Sb", "Sb", "Sb", "As", "As", "Ga", "As", "Ga", "Ga", "As", "Ga", "Ga", "Sb", "Ga", "Ga", "Sb", "Ga", "Sb", "Sb", "Ge", "Ge", "Ge", "Ge", "Ge", "Ge", "Ge", "Ge", "Ge", "Ge", "W", "W", "W", "W", "W", "W", "W", "W", "W", "Ge", "Ge", "Ge", "Ge", "Ge", "Ge", "Ge", "Ge", "Ge", "Ge", "Ge", "Ge", "Ge", "Ge", "Ge", "Ge", "Ge", "Ge", "W", "W", "W", "W", "W", "W", "W", "W", "W", "Ge", "Ge", "Ge", "Ge", "Ge", "Ge", "Ge", "Ge", "Ge", "Ge", "Ge", "Ge", "Ge", "Ge", "Ge", "Ge", "Ge", "Ge", "W", "W", "W", "W", "W", "W", "W", "W", "W", "Ge", "Ge", "Ge", "Ge", "Ge", "Ge", "Ge", "Ge", "Ge"], "cartesian_positions_angstrom": [[-2.685, 7.102, -16.839], [1.934, 7.795, -16.824], [-1.777, 2.512, -16.807], [0.077, 5.142, -16.797], [4.707, 5.801, -16.784], [-4.551, 4.478, -16.767], [2.85, 3.18, -16.739], [-0.824, 9.735, -16.67], [-7.355, 6.466, -16.629], [-4.985, 6.763, -15.572], [2.382, 5.528, -15.563], [-3.162, 9.393, -15.541], [-0.375, 7.392, -15.544], [6.973, 6.155, -15.525], [-2.235, 4.781, -15.533], [4.255, 8.1, -15.525], [0.501, 2.916, -15.518], [1.54, 10.033, -15.495], [-2.821, 6.959, -14.194], [1.919, 7.789, -14.141], [-1.754, 2.491, -14.109], [4.763, 5.79, -14.029], [0.073, 5.134, -14.007], [3.106, 3.618, -13.991], [-4.57, 4.546, -13.959], [-1.284, 9.025, -13.738], [1.752, 1.601, -13.703], [0.066, 11.062, -13.616], [0.028, 5.741, -11.525], [-4.206, 5.488, -11.51], [4.308, 6.016, -11.526], [-2.134, 7.26, -11.525], [2.077, 7.378, -11.509], [-1.98, 1.741, -11.481], [-0.062, 11.784, -11.23], [-6.193, 7.182, -11.165], [4.216, 4.525, -9.475], [0.022, 4.487, -9.375], [-0.068, 10.248, -9.339], [-4.169, 4.379, -9.311], [-2.174, 8.926, -9.432], [2.075, 8.964, -9.408], [2.126, 3.188, -9.376], [-2.037, 3.13, -9.308], [4.192, 5.81, -7.312], [0.004, 11.693, -7.297], [-4.196, 5.811, -7.28], [0.009, 5.832, -7.283], [-6.266, 7.406, -7.333], [-2.11, 7.372, -7.322], [2.099, 7.382, -7.318], [6.286, 7.371, -7.301], [-4.176, 4.429, -5.22], [2.088, 8.96, -5.22], [0.0, 10.334, -5.22], [-2.088, 8.96, -5.22], [0.0, 4.429, -5.22], [-2.088, 3.055, -5.22], [4.176, 4.429, -5.22], [2.088, 3.055, -5.22], [-4.176, 5.803, -3.132], [2.088, 7.381, -3.132], [0.0, 11.708, -3.132], [-2.088, 7.381, -3.132], [0.0, 5.803, -3.132], [6.264, 7.381, -3.132], [4.176, 5.803, -3.132], [-6.264, 7.381, -3.132], [-4.176, 4.429, -1.044], [2.088, 8.96, -1.044], [0.0, 10.334, -1.044], [-2.088, 8.96, -1.044], [0.0, 4.429, -1.044], [-2.088, 3.055, -1.044], [4.176, 4.429, -1.044], [2.088, 3.055, -1.044], [-4.176, 5.803, 1.044], [2.088, 7.381, 1.044], [0.0, 11.708, 1.044], [-2.088, 7.381, 1.044], [0.0, 5.803, 1.044], [6.264, 7.381, 1.044], [4.176, 5.803, 1.044], [-6.264, 7.381, 1.044], [-4.176, 4.429, 3.132], [2.088, 8.96, 3.132], [0.0, 10.334, 3.132], [-2.088, 8.96, 3.132], [0.0, 4.429, 3.132], [-2.088, 3.055, 3.132], [4.176, 4.429, 3.132], [2.088, 3.055, 3.132], [-4.176, 5.803, 5.22], [2.088, 7.381, 5.22], [0.0, 11.708, 5.22], [-2.088, 7.381, 5.22], [0.0, 5.803, 5.22], [6.264, 7.381, 5.22], [4.176, 5.803, 5.22], [-6.264, 7.381, 5.22], [4.175, 4.411, 7.276], [-4.185, 4.424, 7.301], [-0.002, 10.337, 7.302], [0.004, 4.42, 7.311], [2.082, 8.963, 7.302], [-2.082, 8.955, 7.306], [-2.089, 3.05, 7.316], [2.083, 3.034, 7.329], [4.165, 5.8, 9.323], [-4.2, 5.798, 9.379], [0.026, 5.806, 9.386], [-0.012, 11.707, 9.386], [-2.098, 7.335, 9.375], [2.095, 7.391, 9.395], [6.263, 7.382, 9.419], [-6.278, 7.393, 9.468], [4.159, 4.451, 11.392], [-0.059, 10.262, 11.42], [-2.147, 8.953, 11.411], [-4.157, 4.416, 11.446], [2.101, 9.001, 11.463], [-2.033, 3.121, 11.47], [0.025, 4.516, 11.53], [2.049, 3.072, 11.6], [4.375, 5.994, 13.342], [-2.208, 7.378, 13.569], [-0.164, 11.427, 13.587], [0.054, 5.953, 13.594], [-6.38, 7.095, 13.579], [-4.201, 5.635, 13.597], [2.198, 7.476, 13.585], [-1.872, 1.679, 13.639], [4.946, 4.089, 14.918], [-0.412, 10.306, 16.003], [-4.216, 4.913, 16.066], [0.329, 5.539, 16.091], [2.942, 3.419, 16.105], [-1.486, 2.907, 16.171], [2.246, 8.217, 16.18], [-6.976, 6.91, 16.218], [5.043, 6.328, 16.248], [-2.348, 7.514, 16.252], [-2.782, 9.837, 17.537], [-0.048, 7.884, 17.575], [1.832, 10.507, 17.587], [0.841, 3.291, 17.602], [-1.917, 5.232, 17.607], [4.563, 8.55, 17.608], [2.701, 5.918, 17.605], [7.381, 6.57, 17.614], [-4.668, 7.199, 17.63], [-0.507, 10.165, 18.8], [3.221, 3.618, 18.792], [0.402, 5.591, 18.835], [-4.225, 4.915, 18.854], [5.048, 6.222, 18.865], [2.261, 8.202, 18.867], [-1.461, 2.956, 18.877], [-7.005, 6.889, 18.885], [-2.359, 7.546, 18.884], [0.885, 3.292, 20.281], [2.722, 5.896, 20.271], [4.582, 8.531, 20.288], [-4.686, 7.226, 20.283], [-2.827, 9.843, 20.286], [7.375, 6.551, 20.28], [-1.905, 5.248, 20.288], [-0.048, 7.882, 20.274], [1.805, 10.499, 20.279], [-7.011, 6.895, 21.63], [3.199, 3.613, 21.625], [5.047, 6.236, 21.627], [-4.227, 4.924, 21.637], [-2.367, 7.549, 21.635], [-0.514, 10.173, 21.627], [-1.447, 2.954, 21.631], [0.407, 5.583, 21.632], [2.266, 8.204, 21.63], [0.874, 3.282, 22.955], [2.731, 5.906, 22.948], [4.588, 8.531, 22.965], [-4.689, 7.216, 22.954], [-2.833, 9.842, 22.955], [7.372, 6.562, 22.951], [-1.908, 5.248, 22.967], [-0.05, 7.874, 22.959], [1.807, 10.498, 22.954], [-7.01, 6.89, 24.384], [3.195, 3.607, 24.377], [5.05, 6.231, 24.384], [-4.229, 4.922, 24.392], [-2.37, 7.548, 24.392], [-0.513, 10.174, 24.381], [-1.443, 2.951, 24.393], [0.413, 5.577, 24.386], [2.269, 8.201, 24.389], [1.801, 10.5, 25.701], [-4.693, 7.217, 25.703], [-2.84, 9.844, 25.698], [4.59, 8.531, 25.721], [-1.914, 5.252, 25.72], [-0.054, 7.875, 25.71], [7.37, 6.567, 25.701], [0.876, 3.28, 25.701], [2.732, 5.906, 25.699], [-7.011, 6.885, 27.056], [3.196, 3.6, 27.049], [5.056, 6.251, 27.054], [-4.211, 4.902, 27.073], [-2.366, 7.524, 27.067], [-0.52, 10.158, 27.051], [-1.451, 2.982, 27.076], [0.386, 5.573, 27.057], [2.278, 8.206, 27.061]]}, "structure_relaxed_in_r2scan": {"lattice_angstrom": [[8.351, 5.905, 0.0], [-8.351, 5.905, 0.0], [5.444, -1.199, 45.273]], "species": ["Ge", "Ge", "Ge", "Ge", "Ge", "Ge", "Ge", "Ge", "Ge", "W", "W", "W", "W", "W", "W", "W", "W", "W", "Ge", "Ge", "Ge", "Ge", "Ge", "Ge", "Ge", "Ge", "Ge", "As", "Ga", "Ga", "Ga", "Sb", "Sb", "Sb", "Ga", "Sb", "As", "As", "As", "As", "Ga", "Ga", "Ga", "Ga", "Ga", "Ga", "Ga", "Ga", "Sb", "Sb", "Sb", "Sb", "As", "Ga", "As", "Ga", "As", "Ga", "As", "Ga", "Ga", "Sb", "Ga", "Sb", "Ga", "Sb", "Ga", "Sb", "As", "Ga", "As", "Ga", "As", "Ga", "As", "Ga", "Ga", "Sb", "Ga", "Sb", "Ga", "Sb", "Ga", "Sb", "As", "Ga", "As", "Ga", "As", "Ga", "As", "Ga", "Ga", "Sb", "Ga", "Sb", "Ga", "Sb", "Ga", "Sb", "As", "As", "As", "As", "Ga", "Ga", "Ga", "Ga", "Ga", "Ga", "Ga", "Ga", "Sb", "Sb", "Sb", "Sb", "As", "As", "Ga", "As", "Ga", "Ga", "As", "Ga", "Ga", "Sb", "Ga", "Ga", "Sb", "Ga", "Sb", "Sb", "Ge", "Ge", "Ge", "Ge", "Ge", "Ge", "Ge", "Ge", "Ge", "Ge", "W", "W", "W", "W", "W", "W", "W", "W", "W", "Ge", "Ge", "Ge", "Ge", "Ge", "Ge", "Ge", "Ge", "Ge", "Ge", "Ge", "Ge", "Ge", "Ge", "Ge", "Ge", "Ge", "Ge", "W", "W", "W", "W", "W", "W", "W", "W", "W", "Ge", "Ge", "Ge", "Ge", "Ge", "Ge", "Ge", "Ge", "Ge", "Ge", "Ge", "Ge", "Ge", "Ge", "Ge", "Ge", "Ge", "Ge", "W", "W", "W", "W", "W", "W", "W", "W", "W", "Ge", "Ge", "Ge", "Ge", "Ge", "Ge", "Ge", "Ge", "Ge"], "cartesian_positions_angstrom": [[-2.681, 7.145, -16.79], [1.951, 7.82, -16.788], [-1.755, 2.536, -16.785], [0.108, 5.159, -16.762], [4.739, 5.841, -16.758], [-4.532, 4.523, -16.758], [2.874, 3.222, -16.582], [-0.81, 9.75, -16.594], [-7.311, 6.493, -16.59], [-4.961, 6.775, -15.539], [2.391, 5.585, -15.498], [-3.133, 9.446, -15.462], [-0.354, 7.393, -15.501], [7.052, 6.182, -15.493], [-2.231, 4.801, -15.468], [4.294, 8.17, -15.479], [0.481, 2.938, -15.481], [1.578, 10.06, -15.439], [-2.852, 7.016, -14.138], [1.888, 7.828, -14.09], [-1.688, 2.509, -14.045], [4.918, 5.994, -14.096], [0.216, 5.116, -13.972], [3.41, 4.136, -13.516], [-4.582, 4.645, -13.936], [-1.274, 9.005, -13.644], [2.051, 2.031, -13.657], [0.089, 11.05, -13.573], [0.006, 5.723, -11.539], [-4.277, 5.466, -11.506], [4.13, 5.839, -11.541], [-2.186, 7.191, -11.502], [2.028, 7.406, -11.494], [-2.107, 1.647, -11.503], [-0.085, 11.83, -11.221], [-6.224, 7.218, -11.188], [4.198, 4.502, -9.406], [0.007, 4.455, -9.389], [-0.079, 10.264, -9.344], [-4.19, 4.378, -9.296], [-2.178, 8.919, -9.441], [2.059, 8.985, -9.398], [2.118, 3.159, -9.357], [-2.069, 3.107, -9.346], [4.176, 5.822, -7.292], [-0.018, 11.693, -7.296], [-4.203, 5.817, -7.277], [-0.009, 5.809, -7.301], [-6.283, 7.394, -7.315], [-2.111, 7.371, -7.323], [2.072, 7.378, -7.323], [6.269, 7.378, -7.307], [-4.176, 4.429, -5.22], [2.088, 8.96, -5.22], [0.0, 10.334, -5.22], [-2.088, 8.96, -5.22], [0.0, 4.429, -5.22], [-2.088, 3.055, -5.22], [4.176, 4.429, -5.22], [2.088, 3.055, -5.22], [-4.176, 5.803, -3.132], [2.088, 7.381, -3.132], [0.0, 11.708, -3.132], [-2.088, 7.381, -3.132], [0.0, 5.803, -3.132], [6.264, 7.381, -3.132], [4.176, 5.803, -3.132], [-6.264, 7.381, -3.132], [-4.176, 4.429, -1.044], [2.088, 8.96, -1.044], [0.0, 10.334, -1.044], [-2.088, 8.96, -1.044], [0.0, 4.429, -1.044], [-2.088, 3.055, -1.044], [4.176, 4.429, -1.044], [2.088, 3.055, -1.044], [-4.176, 5.803, 1.044], [2.088, 7.381, 1.044], [0.0, 11.708, 1.044], [-2.088, 7.381, 1.044], [0.0, 5.803, 1.044], [6.264, 7.381, 1.044], [4.176, 5.803, 1.044], [-6.264, 7.381, 1.044], [-4.176, 4.429, 3.132], [2.088, 8.96, 3.132], [0.0, 10.334, 3.132], [-2.088, 8.96, 3.132], [0.0, 4.429, 3.132], [-2.088, 3.055, 3.132], [4.176, 4.429, 3.132], [2.088, 3.055, 3.132], [-4.176, 5.803, 5.22], [2.088, 7.381, 5.22], [0.0, 11.708, 5.22], [-2.088, 7.381, 5.22], [0.0, 5.803, 5.22], [6.264, 7.381, 5.22], [4.176, 5.803, 5.22], [-6.264, 7.381, 5.22], [4.152, 4.394, 7.285], [-4.205, 4.409, 7.297], [-0.031, 10.301, 7.285], [-0.03, 4.406, 7.308], [2.064, 8.938, 7.317], [-2.113, 8.925, 7.327], [-2.121, 3.03, 7.317], [2.057, 3.028, 7.33], [4.122, 5.731, 9.371], [-4.22, 5.761, 9.387], [-0.031, 5.77, 9.393], [-0.075, 11.661, 9.357], [-2.138, 7.322, 9.416], [2.059, 7.326, 9.389], [6.206, 7.344, 9.402], [-6.332, 7.308, 9.407], [4.039, 4.286, 11.408], [-0.076, 10.208, 11.377], [-2.182, 8.906, 11.501], [-4.222, 4.377, 11.456], [2.049, 8.947, 11.432], [-2.106, 3.09, 11.459], [-0.025, 4.432, 11.514], [1.946, 2.94, 11.524], [4.011, 5.76, 13.349], [-2.227, 7.277, 13.577], [-0.198, 11.261, 13.603], [-0.074, 5.779, 13.639], [-6.442, 7.067, 13.561], [-4.249, 5.598, 13.619], [2.035, 7.464, 13.566], [-2.15, 1.19, 13.241], [4.174, 4.952, 15.653], [-0.532, 10.369, 16.012], [-4.08, 4.947, 16.05], [0.628, 5.749, 16.156], [2.777, 2.896, 15.707], [-0.926, 3.914, 15.64], [2.37, 8.213, 16.132], [-7.083, 6.809, 16.224], [6.076, 7.705, 15.739], [-2.413, 7.659, 16.171], [-2.702, 9.861, 17.551], [-0.007, 7.96, 17.564], [1.82, 10.495, 17.544], [0.909, 3.34, 17.55], [-1.893, 5.393, 17.587], [4.543, 8.655, 17.566], [2.724, 5.989, 17.601], [7.474, 6.582, 17.615], [-4.634, 7.193, 17.588], [-0.466, 10.225, 18.842], [3.252, 3.649, 18.673], [0.437, 5.637, 18.851], [-4.19, 4.965, 18.848], [5.092, 6.292, 18.649], [2.297, 8.237, 18.87], [-1.422, 3.025, 18.685], [-6.962, 6.939, 18.88], [-2.344, 7.624, 18.88], [0.913, 3.335, 20.262], [2.803, 5.927, 20.268], [4.643, 8.55, 20.268], [-4.651, 7.291, 20.286], [-2.82, 9.929, 20.262], [7.37, 6.631, 20.271], [-1.879, 5.275, 20.286], [-0.018, 7.918, 20.296], [1.841, 10.545, 20.29], [-6.972, 6.935, 21.635], [3.231, 3.651, 21.612], [5.085, 6.284, 21.622], [-4.201, 4.963, 21.644], [-2.329, 7.593, 21.643], [-0.473, 10.212, 21.634], [-1.413, 3.005, 21.617], [0.439, 5.623, 21.642], [2.299, 8.247, 21.642], [0.909, 3.324, 22.947], [2.762, 5.951, 22.951], [4.621, 8.576, 22.963], [-4.656, 7.257, 22.961], [-2.802, 9.884, 22.949], [7.408, 6.606, 22.95], [-1.877, 5.296, 22.968], [-0.016, 7.92, 22.978], [1.837, 10.535, 22.969], [-6.977, 6.934, 24.393], [3.226, 3.648, 24.385], [5.084, 6.272, 24.391], [-4.198, 4.963, 24.412], [-2.337, 7.588, 24.413], [-0.484, 10.216, 24.405], [-1.412, 2.993, 24.404], [0.446, 5.616, 24.407], [2.302, 8.243, 24.416], [1.835, 10.538, 25.729], [-4.662, 7.259, 25.723], [-2.818, 9.882, 25.717], [4.626, 8.569, 25.746], [-1.879, 5.287, 25.747], [-0.019, 7.92, 25.745], [7.407, 6.607, 25.721], [0.912, 3.32, 25.721], [2.775, 5.942, 25.716], [-6.981, 6.926, 27.07], [3.228, 3.648, 27.068], [5.085, 6.292, 27.074], [-4.166, 4.934, 27.095], [-2.313, 7.562, 27.097], [-0.485, 10.185, 27.08], [-1.427, 3.024, 27.1], [0.412, 5.642, 27.085], [2.296, 8.246, 27.102]]}}, {"contact_face": "(110)", "contact_strains_percent": [2.1, 0.5], "area_angstrom2": 98.6, "formula": "As24Ga52Ge60Sb24W30", "electron_barrier_eV": 0.41, "hole_barrier_eV": 0.0, "interface_energy_J_per_m2": 1.28, "rough_electron_barriers_at_the_semiconductors_upper_and_lower_faces_from_the_field_in_its_middle_eV": [0.58, 0.24], "k_mesh": [4, 2, 1], "largest_force_eV_per_angstrom": 0.046, "relaxation_settled": true, "thickest_mixed_layer_angstrom": 0.0, "contact_atoms": 90, "contact_atoms_over_3.6_angstrom_from_the_semiconductors": 60, "structure_from_the_learned_potential": {"lattice_angstrom": [[-8.351, 0.0, 0.0], [-4.176, -11.811, 0.0], [-5.001, -4.496, 40.289]], "species": ["Ge", "Ge", "Ge", "Ge", "Ge", "Ge", "Ge", "Ge", "Ge", "Ge", "W", "W", "W", "W", "W", "W", "W", "Ge", "Ge", "Ge", "W", "Ge", "W", "W", "Ge", "Ge", "Ge", "Ge", "Ge", "Ge", "Ga", "Ga", "Ga", "Ga", "Sb", "Sb", "Sb", "Sb", "As", "As", "As", "Ga", "Ga", "Ga", "As", "Ga", "Ga", "Ga", "Ga", "Ga", "Sb", "Sb", "Sb", "Sb", "As", "Ga", "As", "Ga", "As", "Ga", "As", "Ga", "Ga", "Sb", "Ga", "Sb", "Ga", "Sb", "Ga", "Sb", "As", "Ga", "As", "Ga", "As", "Ga", "As", "Ga", "Ga", "Sb", "Ga", "Sb", "Ga", "Sb", "Ga", "Sb", "As", "Ga", "As", "Ga", "As", "Ga", "As", "Ga", "Ga", "Sb", "Ga", "Sb", "Ga", "Sb", "Ga", "Sb", "As", "As", "As", "As", "Ga", "Ga", "Ga", "Ga", "Ga", "Ga", "Ga", "Ga", "Sb", "Sb", "Sb", "Sb", "As", "As", "As", "As", "Ga", "Ga", "Ga", "Ga", "Ga", "Ga", "Ga", "Ga", "Ge", "Ge", "Ge", "Ge", "Ge", "W", "Ge", "Ge", "Ge", "Ge", "Ge", "W", "W", "W", "W", "W", "W", "W", "Ge", "W", "W", "Ge", "Ge", "Ge", "Ge", "Ge", "Ge", "Ge", "Ge", "Ge", "Ge", "Ge", "Ge", "Ge", "Ge", "Ge", "Ge", "Ge", "Ge", "Ge", "W", "W", "W", "W", "W", "Ge", "Ge", "Ge", "Ge", "Ge", "Ge", "Ge", "Ge", "Ge", "Ge", "W", "W", "W", "W", "W"], "cartesian_positions_angstrom": [[-4.092, -10.419, -16.337], [-6.81, -10.4, -16.324], [-6.775, -5.682, -16.295], [-2.635, -3.33, -16.296], [-4.078, -0.969, -16.304], [-4.079, -5.695, -16.302], [-8.248, -3.309, -16.285], [-6.823, -0.983, -16.236], [-8.259, -8.044, -16.236], [-10.969, -8.064, -16.226], [-9.636, -10.403, -16.317], [-9.614, -5.698, -16.35], [-5.435, -8.031, -16.338], [-5.452, -3.338, -16.312], [-1.246, -0.962, -16.333], [-9.653, -3.373, -14.088], [-5.325, -0.951, -14.06], [-8.217, -5.66, -14.078], [-8.234, -10.376, -14.049], [-11.13, -10.6, -14.026], [-5.484, -10.356, -14.123], [-2.648, -5.728, -14.038], [-5.387, -5.718, -14.012], [-9.578, -8.014, -13.926], [-4.086, -3.308, -13.927], [-2.573, -0.981, -13.996], [-4.082, -8.091, -13.846], [-6.75, -8.022, -13.856], [-6.824, -3.182, -13.815], [-8.311, -1.061, -13.474], [-4.337, -0.318, -11.609], [-8.993, -6.555, -11.592], [-8.114, 0.062, -11.22], [-4.161, -5.749, -11.537], [-6.642, -4.706, -11.516], [-1.946, -4.192, -11.489], [-10.15, -9.948, -11.508], [-6.23, -10.538, -11.443], [-8.2, -1.481, -9.292], [-4.222, -7.283, -9.477], [-4.173, -1.489, -9.382], [-6.177, -2.933, -9.434], [-6.275, -8.742, -9.498], [-2.009, -2.725, -9.348], [-8.372, -7.404, -9.311], [-10.508, -8.621, -9.275], [-8.342, -0.092, -7.255], [-4.174, -0.087, -7.311], [-4.181, -6.012, -7.32], [-8.358, -5.986, -7.286], [-2.092, -4.412, -7.332], [-6.25, -10.313, -7.351], [-6.258, -4.447, -7.306], [-10.454, -10.328, -7.304], [-8.351, -7.381, -5.22], [-10.439, -8.755, -5.22], [-4.176, -7.381, -5.22], [-6.264, -8.755, -5.22], [-4.176, -1.476, -5.22], [-6.264, -2.85, -5.22], [-8.351, -1.476, -5.22], [-2.088, -2.85, -5.22], [-8.351, -6.008, -3.132], [-10.439, -10.334, -3.132], [-4.176, -6.008, -3.132], [-6.264, -10.334, -3.132], [-4.176, -0.103, -3.132], [-6.264, -4.429, -3.132], [-8.351, -0.103, -3.132], [-2.088, -4.429, -3.132], [-8.351, -7.381, -1.044], [-10.439, -8.755, -1.044], [-4.176, -7.381, -1.044], [-6.264, -8.755, -1.044], [-4.176, -1.476, -1.044], [-6.264, -2.85, -1.044], [-8.351, -1.476, -1.044], [-2.088, -2.85, -1.044], [-8.351, -6.008, 1.044], [-10.439, -10.334, 1.044], [-4.176, -6.008, 1.044], [-6.264, -10.334, 1.044], [-4.176, -0.103, 1.044], [-6.264, -4.429, 1.044], [-8.351, -0.103, 1.044], [-2.088, -4.429, 1.044], [-8.351, -7.381, 3.132], [-10.439, -8.755, 3.132], [-4.176, -7.381, 3.132], [-6.264, -8.755, 3.132], [-4.176, -1.476, 3.132], [-6.264, -2.85, 3.132], [-8.351, -1.476, 3.132], [-2.088, -2.85, 3.132], [-8.351, -6.008, 5.22], [-10.439, -10.334, 5.22], [-4.176, -6.008, 5.22], [-6.264, -10.334, 5.22], [-4.176, -0.103, 5.22], [-6.264, -4.429, 5.22], [-8.351, -0.103, 5.22], [-2.088, -4.429, 5.22], [-4.149, -7.423, 7.193], [-8.379, -7.423, 7.192], [-4.178, -1.509, 7.245], [-8.352, -1.508, 7.245], [-6.265, -8.72, 7.318], [-6.266, -2.879, 7.4], [-2.09, -2.897, 7.418], [-10.44, -8.839, 7.406], [-4.221, 0.034, 9.147], [-8.315, 0.034, 9.148], [-4.216, -6.03, 9.192], [-8.308, -6.031, 9.191], [-6.268, -10.255, 9.435], [-2.087, -4.438, 9.606], [-6.262, -4.421, 9.619], [-10.442, -10.186, 9.665], [-4.284, -7.41, 11.232], [-8.237, -7.406, 11.233], [-4.049, -1.132, 11.296], [-8.476, -1.126, 11.299], [-6.263, -8.906, 11.959], [-9.148, -3.376, 12.144], [-3.376, -3.382, 12.149], [-10.437, -7.871, 12.265], [-7.569, -5.275, 12.333], [-4.959, -5.28, 12.33], [-6.262, -0.795, 12.358], [-2.091, 0.158, 12.357], [-11.78, -10.191, 14.544], [-9.104, -10.192, 14.548], [-7.63, -7.798, 14.584], [-4.904, -7.797, 14.582], [-7.594, -3.081, 14.623], [-6.266, -10.159, 14.605], [-4.936, -3.082, 14.627], [-3.406, -5.488, 14.644], [-0.698, -0.766, 14.642], [-3.482, -0.763, 14.643], [-9.124, -5.487, 14.644], [-2.092, -3.111, 14.702], [-6.268, -5.43, 14.735], [-10.442, -7.853, 14.806], [-6.266, -0.718, 14.86], [-6.265, -7.811, 17.008], [-2.089, -0.73, 17.0], [-10.44, -10.181, 17.043], [-4.913, -10.177, 16.903], [-2.089, -5.449, 17.033], [-6.266, -3.106, 17.04], [-7.62, -10.176, 16.906], [-4.903, -5.457, 16.971], [-9.085, -3.1, 16.957], [-3.45, -3.1, 16.958], [-7.634, -5.457, 16.973], [-9.066, -7.833, 16.985], [-3.468, -7.833, 16.985], [-4.889, -0.725, 17.021], [-7.646, -0.726, 17.022], [-3.435, -0.732, 19.324], [-7.623, -3.098, 19.319], [-3.443, -5.46, 19.322], [-7.615, -7.822, 19.314], [-11.8, -10.181, 19.313], [-0.747, -0.732, 19.326], [-4.913, -3.097, 19.32], [-9.091, -5.46, 19.332], [-4.919, -7.823, 19.313], [-9.086, -10.18, 19.313], [-6.265, -0.734, 19.34], [-2.09, -3.092, 19.325], [-6.264, -5.462, 19.333], [-10.441, -7.814, 19.329], [-6.264, -10.182, 19.309], [-3.439, -3.098, 21.654], [-7.604, -5.463, 21.668], [-3.442, -7.821, 21.661], [-7.614, -10.188, 21.64], [-7.62, -0.732, 21.665], [-9.098, -3.096, 21.656], [-4.905, -5.462, 21.654], [-9.096, -7.821, 21.663], [-4.915, -10.184, 21.649], [-4.909, -0.733, 21.667], [-6.268, -3.094, 21.646], [-2.091, -5.456, 21.666], [-6.264, -7.826, 21.652], [-10.439, -10.178, 21.645], [-2.088, -0.737, 21.665]]}, "structure_relaxed_in_r2scan": {"lattice_angstrom": [[-8.351, 0.0, 0.0], [-4.176, -11.811, 0.0], [-5.019, -4.468, 40.287]], "species": ["Ge", "Ge", "Ge", "Ge", "Ge", "Ge", "Ge", "Ge", "Ge", "Ge", "W", "W", "W", "W", "W", "W", "W", "Ge", "Ge", "Ge", "W", "Ge", "W", "W", "Ge", "Ge", "Ge", "Ge", "Ge", "Ge", "Ga", "Ga", "Ga", "Ga", "Sb", "Sb", "Sb", "Sb", "As", "As", "As", "Ga", "Ga", "Ga", "As", "Ga", "Ga", "Ga", "Ga", "Ga", "Sb", "Sb", "Sb", "Sb", "As", "Ga", "As", "Ga", "As", "Ga", "As", "Ga", "Ga", "Sb", "Ga", "Sb", "Ga", "Sb", "Ga", "Sb", "As", "Ga", "As", "Ga", "As", "Ga", "As", "Ga", "Ga", "Sb", "Ga", "Sb", "Ga", "Sb", "Ga", "Sb", "As", "Ga", "As", "Ga", "As", "Ga", "As", "Ga", "Ga", "Sb", "Ga", "Sb", "Ga", "Sb", "Ga", "Sb", "As", "As", "As", "As", "Ga", "Ga", "Ga", "Ga", "Ga", "Ga", "Ga", "Ga", "Sb", "Sb", "Sb", "Sb", "As", "As", "As", "As", "Ga", "Ga", "Ga", "Ga", "Ga", "Ga", "Ga", "Ga", "Ge", "Ge", "Ge", "Ge", "Ge", "W", "Ge", "Ge", "Ge", "Ge", "Ge", "W", "W", "W", "W", "W", "W", "W", "Ge", "W", "W", "Ge", "Ge", "Ge", "Ge", "Ge", "Ge", "Ge", "Ge", "Ge", "Ge", "Ge", "Ge", "Ge", "Ge", "Ge", "Ge", "Ge", "Ge", "Ge", "W", "W", "W", "W", "W", "Ge", "Ge", "Ge", "Ge", "Ge", "Ge", "Ge", "Ge", "Ge", "Ge", "W", "W", "W", "W", "W"], "cartesian_positions_angstrom": [[-4.07, -10.438, -16.329], [-6.799, -10.428, -16.311], [-6.766, -5.708, -16.268], [-2.629, -3.346, -16.266], [-4.037, -0.994, -16.271], [-4.051, -5.716, -16.267], [-8.227, -3.348, -16.266], [-6.794, -0.998, -16.235], [-8.224, -8.068, -16.22], [-10.965, -8.075, -16.217], [-9.61, -10.426, -16.339], [-9.598, -5.726, -16.363], [-5.417, -8.066, -16.331], [-5.426, -3.373, -16.312], [-1.229, -0.969, -16.329], [-9.653, -3.381, -14.096], [-5.322, -0.981, -14.054], [-8.224, -5.663, -14.045], [-8.224, -10.414, -14.039], [-11.062, -10.525, -14.049], [-5.483, -10.391, -14.11], [-2.631, -5.751, -13.97], [-5.387, -5.76, -13.991], [-9.568, -8.042, -13.947], [-4.102, -3.332, -13.875], [-2.551, -1.014, -13.91], [-4.123, -8.094, -13.817], [-6.768, -8.055, -13.802], [-6.815, -3.183, -13.733], [-8.305, -1.056, -13.589], [-4.312, -0.354, -11.614], [-8.989, -6.512, -11.583], [-8.075, 0.089, -11.287], [-4.174, -5.712, -11.527], [-6.663, -4.726, -11.522], [-1.969, -4.196, -11.481], [-10.092, -9.89, -11.56], [-6.267, -10.547, -11.429], [-8.211, -1.48, -9.333], [-4.244, -7.251, -9.48], [-4.202, -1.48, -9.379], [-6.178, -2.96, -9.414], [-6.284, -8.728, -9.511], [-2.037, -2.704, -9.355], [-8.38, -7.391, -9.316], [-10.529, -8.61, -9.284], [-8.347, -0.1, -7.269], [-4.181, -0.082, -7.302], [-4.181, -6.009, -7.304], [-8.373, -5.983, -7.275], [-2.1, -4.401, -7.335], [-6.252, -10.312, -7.37], [-6.267, -4.459, -7.289], [-10.461, -10.326, -7.315], [-8.351, -7.381, -5.22], [-10.439, -8.755, -5.22], [-4.176, -7.381, -5.22], [-6.264, -8.755, -5.22], [-4.176, -1.476, -5.22], [-6.264, -2.85, -5.22], [-8.351, -1.476, -5.22], [-2.088, -2.85, -5.22], [-8.351, -6.008, -3.132], [-10.439, -10.334, -3.132], [-4.176, -6.008, -3.132], [-6.264, -10.334, -3.132], [-4.176, -0.103, -3.132], [-6.264, -4.429, -3.132], [-8.351, -0.103, -3.132], [-2.088, -4.429, -3.132], [-8.351, -7.381, -1.044], [-10.439, -8.755, -1.044], [-4.176, -7.381, -1.044], [-6.264, -8.755, -1.044], [-4.176, -1.476, -1.044], [-6.264, -2.85, -1.044], [-8.351, -1.476, -1.044], [-2.088, -2.85, -1.044], [-8.351, -6.008, 1.044], [-10.439, -10.334, 1.044], [-4.176, -6.008, 1.044], [-6.264, -10.334, 1.044], [-4.176, -0.103, 1.044], [-6.264, -4.429, 1.044], [-8.351, -0.103, 1.044], [-2.088, -4.429, 1.044], [-8.351, -7.381, 3.132], [-10.439, -8.755, 3.132], [-4.176, -7.381, 3.132], [-6.264, -8.755, 3.132], [-4.176, -1.476, 3.132], [-6.264, -2.85, 3.132], [-8.351, -1.476, 3.132], [-2.088, -2.85, 3.132], [-8.351, -6.008, 5.22], [-10.439, -10.334, 5.22], [-4.176, -6.008, 5.22], [-6.264, -10.334, 5.22], [-4.176, -0.103, 5.22], [-6.264, -4.429, 5.22], [-8.351, -0.103, 5.22], [-2.088, -4.429, 5.22], [-4.139, -7.427, 7.187], [-8.385, -7.429, 7.186], [-4.171, -1.508, 7.246], [-8.353, -1.506, 7.247], [-6.262, -8.701, 7.315], [-6.264, -2.868, 7.396], [-2.087, -2.898, 7.424], [-10.439, -8.845, 7.407], [-4.228, 0.052, 9.13], [-8.298, 0.051, 9.137], [-4.216, -6.031, 9.181], [-8.309, -6.034, 9.178], [-6.264, -10.258, 9.422], [-2.083, -4.454, 9.626], [-6.264, -4.435, 9.612], [-10.438, -10.178, 9.674], [-4.293, -7.459, 11.195], [-8.24, -7.454, 11.199], [-4.045, -1.149, 11.275], [-8.478, -1.15, 11.283], [-6.268, -8.946, 11.964], [-9.15, -3.386, 12.187], [-3.385, -3.39, 12.186], [-10.445, -7.875, 12.282], [-7.569, -5.323, 12.332], [-4.953, -5.328, 12.331], [-6.256, -0.836, 12.38], [-2.088, 0.125, 12.364], [-11.76, -10.2, 14.549], [-9.111, -10.195, 14.543], [-7.614, -7.816, 14.565], [-4.917, -7.815, 14.565], [-7.582, -3.072, 14.537], [-6.266, -10.166, 14.649], [-4.939, -3.068, 14.538], [-3.382, -5.506, 14.558], [-0.717, -0.755, 14.626], [-3.457, -0.76, 14.627], [-9.137, -5.5, 14.561], [-2.086, -3.101, 14.695], [-6.265, -5.455, 14.718], [-10.437, -7.86, 14.839], [-6.26, -0.73, 14.89], [-6.261, -7.829, 17.042], [-2.088, -0.719, 17.043], [-10.439, -10.186, 17.052], [-4.897, -10.179, 16.905], [-2.087, -5.455, 17.038], [-6.262, -3.104, 17.038], [-7.631, -10.178, 16.904], [-4.882, -5.461, 16.933], [-9.063, -3.099, 16.927], [-3.461, -3.098, 16.928], [-7.64, -5.462, 16.94], [-9.043, -7.83, 16.983], [-3.484, -7.832, 16.978], [-4.865, -0.73, 17.016], [-7.66, -0.732, 17.014], [-3.434, -0.732, 19.334], [-7.621, -3.095, 19.302], [-3.442, -5.461, 19.313], [-7.611, -7.822, 19.322], [-11.799, -10.185, 19.312], [-0.74, -0.736, 19.335], [-4.902, -3.099, 19.303], [-9.084, -5.466, 19.314], [-4.91, -7.823, 19.323], [-9.081, -10.182, 19.312], [-6.26, -0.74, 19.356], [-2.088, -3.097, 19.327], [-6.258, -5.46, 19.334], [-10.441, -7.821, 19.345], [-6.26, -10.184, 19.353], [-3.436, -3.098, 21.648], [-7.607, -5.459, 21.656], [-3.44, -7.82, 21.674], [-7.612, -10.18, 21.652], [-7.617, -0.733, 21.675], [-9.093, -3.1, 21.642], [-4.902, -5.462, 21.664], [-9.091, -7.824, 21.667], [-4.91, -10.185, 21.662], [-4.903, -0.73, 21.678], [-6.264, -3.102, 21.635], [-2.086, -5.464, 21.657], [-6.266, -7.806, 21.66], [-10.437, -10.18, 21.648], [-2.083, -0.747, 21.662]]}}, {"contact_face": "(110)", "contact_strains_percent": [2.5, 0.1], "area_angstrom2": 98.6, "formula": "As23Ga49Ge59Sb24W30", "electron_barrier_eV": 0.26, "hole_barrier_eV": 0.15, "interface_energy_J_per_m2": 1.23, "k_mesh": [4, 2, 1], "largest_force_eV_per_angstrom": 0.073, "relaxation_settled": true, "thickest_mixed_layer_angstrom": 0.0, "contact_atoms": 89, "contact_atoms_over_3.6_angstrom_from_the_semiconductors": 60, "structure_from_the_learned_potential": {"lattice_angstrom": [[-8.351, 0.0, 0.0], [-4.176, -11.811, 0.0], [-0.169, -4.721, 39.273]], "species": ["Ge", "Ge", "Ge", "Ge", "Ge", "Ge", "Ge", "Ge", "Ge", "Ge", "W", "W", "W", "W", "W", "W", "W", "W", "Ge", "Ge", "Ge", "W", "Ge", "Ge", "Ge", "W", "Ge", "Ge", "Ge", "Ge", "Ga", "Ga", "Ga", "Ga", "Sb", "Sb", "Sb", "Sb", "As", "As", "As", "Ga", "Ga", "Ga", "As", "Ga", "Ga", "Ga", "Ga", "Ga", "Sb", "Sb", "Sb", "Sb", "As", "Ga", "As", "Ga", "As", "Ga", "As", "Ga", "Ga", "Sb", "Ga", "Sb", "Ga", "Sb", "Ga", "Sb", "As", "Ga", "As", "Ga", "As", "Ga", "As", "Ga", "Ga", "Sb", "Ga", "Sb", "Ga", "Sb", "Ga", "Sb", "As", "Ga", "As", "Ga", "As", "Ga", "As", "Ga", "Ga", "Sb", "Ga", "Sb", "Ga", "Sb", "Ga", "Sb", "As", "As", "As", "As", "Ga", "Ga", "Ga", "Ga", "Ga", "Ga", "Sb", "Sb", "Ga", "Ga", "Sb", "Sb", "As", "As", "Ga", "Ga", "Ga", "As", "Ga", "Ga", "Ge", "Ge", "Ge", "Ge", "Ge", "W", "W", "Ge", "W", "W", "W", "Ge", "Ge", "Ge", "Ge", "Ge", "W", "Ge", "W", "W", "Ge", "W", "W", "Ge", "Ge", "Ge", "Ge", "Ge", "Ge", "Ge", "Ge", "Ge", "Ge", "Ge", "Ge", "Ge", "Ge", "Ge", "Ge", "W", "W", "W", "W", "W", "Ge", "Ge", "Ge", "Ge", "Ge", "Ge", "Ge", "Ge", "Ge", "Ge", "W", "W", "W", "W", "W"], "cartesian_positions_angstrom": [[-4.607, -0.016, -16.263], [-1.833, -4.676, -16.272], [-5.991, -2.322, -16.233], [-8.786, -2.354, -16.223], [-10.164, -9.395, -16.225], [-1.79, 0.032, -16.226], [-4.624, -9.428, -16.212], [-8.794, -7.108, -16.222], [-4.648, -4.732, -16.21], [-5.981, -7.067, -16.193], [-3.219, -2.346, -16.292], [-3.2, -7.096, -16.274], [-7.412, -9.404, -16.274], [-7.407, -0.012, -16.255], [-7.391, -4.684, -16.238], [-5.236, -1.132, -14.01], [-9.564, -3.56, -14.032], [-5.32, -10.583, -14.011], [-8.06, -10.585, -14.008], [-2.56, -5.934, -14.001], [-10.912, -10.669, -13.992], [-5.28, -5.921, -13.96], [-8.068, -5.845, -13.99], [-3.946, -3.476, -13.881], [-2.511, -1.226, -13.883], [-9.49, -8.256, -13.83], [-6.745, -3.426, -13.768], [-6.711, -8.259, -13.735], [-3.913, -8.235, -13.736], [-8.086, -1.181, -13.671], [-4.458, -0.432, -11.557], [-8.957, -6.683, -11.528], [-8.048, 0.271, -11.504], [-4.092, -5.875, -11.525], [-6.628, -4.86, -11.48], [-1.91, -4.294, -11.435], [-6.352, -10.556, -11.404], [-10.037, -9.895, -11.379], [-8.226, -1.38, -9.515], [-4.197, -7.312, -9.429], [-4.186, -1.544, -9.356], [-6.246, -2.92, -9.483], [-6.255, -8.747, -9.446], [-1.989, -2.72, -9.385], [-8.354, -7.432, -9.221], [-10.486, -8.637, -9.171], [-8.344, -0.143, -7.325], [-4.182, -5.984, -7.313], [-4.173, -0.108, -7.309], [-8.348, -5.962, -7.253], [-6.242, -10.348, -7.342], [-2.079, -4.389, -7.338], [-6.267, -4.414, -7.323], [-10.461, -10.376, -7.261], [-8.351, -7.381, -5.22], [-10.439, -8.755, -5.22], [-4.176, -7.381, -5.22], [-6.264, -8.755, -5.22], [-4.176, -1.476, -5.22], [-6.264, -2.85, -5.22], [-8.351, -1.476, -5.22], [-2.088, -2.85, -5.22], [-8.351, -6.008, -3.132], [-10.439, -10.334, -3.132], [-4.176, -6.008, -3.132], [-6.264, -10.334, -3.132], [-4.176, -0.103, -3.132], [-6.264, -4.429, -3.132], [-8.351, -0.103, -3.132], [-2.088, -4.429, -3.132], [-8.351, -7.381, -1.044], [-10.439, -8.755, -1.044], [-4.176, -7.381, -1.044], [-6.264, -8.755, -1.044], [-4.176, -1.476, -1.044], [-6.264, -2.85, -1.044], [-8.351, -1.476, -1.044], [-2.088, -2.85, -1.044], [-8.351, -6.008, 1.044], [-10.439, -10.334, 1.044], [-4.176, -6.008, 1.044], [-6.264, -10.334, 1.044], [-4.176, -0.103, 1.044], [-6.264, -4.429, 1.044], [-8.351, -0.103, 1.044], [-2.088, -4.429, 1.044], [-8.351, -7.381, 3.132], [-10.439, -8.755, 3.132], [-4.176, -7.381, 3.132], [-6.264, -8.755, 3.132], [-4.176, -1.476, 3.132], [-6.264, -2.85, 3.132], [-8.351, -1.476, 3.132], [-2.088, -2.85, 3.132], [-8.351, -6.008, 5.22], [-10.439, -10.334, 5.22], [-4.176, -6.008, 5.22], [-6.264, -10.334, 5.22], [-4.176, -0.103, 5.22], [-6.264, -4.429, 5.22], [-8.351, -0.103, 5.22], [-2.088, -4.429, 5.22], [-8.348, -1.497, 7.252], [-4.174, -7.401, 7.276], [-4.188, -1.498, 7.306], [-8.377, -7.359, 7.332], [-6.262, -2.847, 7.288], [-6.303, -8.734, 7.296], [-10.428, -8.759, 7.339], [-2.092, -2.884, 7.348], [-8.254, 0.022, 9.182], [-4.112, -6.03, 9.349], [-6.308, -10.416, 9.297], [-6.224, -4.481, 9.315], [-4.236, -0.16, 9.41], [-8.3, -6.06, 9.473], [-2.036, -4.408, 9.511], [-10.398, -10.203, 9.556], [-8.313, -1.17, 11.284], [-4.418, -7.483, 11.322], [-2.064, -2.552, 11.467], [-6.424, -8.988, 11.465], [-6.939, -3.218, 11.498], [-4.621, -1.48, 11.608], [-8.227, -6.383, 12.007], [-11.351, -9.547, 12.04], [-9.355, -11.23, 13.156], [-9.618, -8.142, 13.449], [-4.742, -4.706, 13.55], [-1.874, -4.786, 13.574], [-2.132, 0.03, 13.643], [-7.719, -0.034, 13.676], [-3.536, -7.041, 13.733], [-6.248, -6.973, 13.769], [-7.437, -4.554, 13.767], [-7.472, -9.424, 13.764], [-3.296, -2.434, 13.773], [-6.052, -2.235, 13.837], [-4.829, -9.489, 13.815], [-8.956, -2.381, 13.84], [-11.005, -10.575, 15.847], [-8.278, -5.898, 15.88], [-5.484, -1.134, 16.08], [-8.268, -10.627, 15.935], [-9.664, -8.233, 16.067], [-5.467, -5.863, 16.094], [-2.7, -5.89, 15.969], [-5.484, -10.615, 16.074], [-9.628, -3.546, 16.09], [-2.735, -1.184, 15.988], [-4.064, -8.206, 16.013], [-4.04, -3.535, 16.0], [-6.909, -8.272, 16.036], [-8.244, -1.084, 16.044], [-6.858, -3.554, 16.077], [-1.965, -4.684, 18.361], [-6.138, -2.297, 18.351], [-1.987, 0.052, 18.36], [-10.332, -9.406, 18.332], [-6.158, -7.029, 18.348], [-8.97, -2.369, 18.357], [-4.798, 0.016, 18.361], [-4.789, -9.462, 18.352], [-8.97, -7.085, 18.333], [-4.782, -4.727, 18.37], [-7.565, 0.035, 18.365], [-7.563, -9.43, 18.36], [-3.393, -7.062, 18.367], [-7.563, -4.705, 18.372], [-3.381, -2.336, 18.364], [-8.242, -5.863, 20.69], [-4.059, -3.482, 20.698], [-8.235, -1.133, 20.681], [-8.236, -10.574, 20.713], [-4.068, -8.218, 20.689], [-6.888, -3.556, 20.7], [-2.701, -1.182, 20.695], [-11.062, -10.638, 20.694], [-6.883, -8.275, 20.688], [-2.703, -5.915, 20.695], [-5.473, -1.155, 20.693], [-5.479, -10.609, 20.714], [-9.649, -8.249, 20.688], [-5.478, -5.882, 20.697], [-9.653, -3.518, 20.708]]}, "structure_relaxed_in_r2scan": {"lattice_angstrom": [[-8.351, 0.0, 0.0], [-4.176, -11.811, 0.0], [-0.172, -4.689, 39.267]], "species": ["Ge", "Ge", "Ge", "Ge", "Ge", "Ge", "Ge", "Ge", "Ge", "Ge", "W", "W", "W", "W", "W", "W", "W", "W", "Ge", "Ge", "Ge", "W", "Ge", "Ge", "Ge", "W", "Ge", "Ge", "Ge", "Ge", "Ga", "Ga", "Ga", "Ga", "Sb", "Sb", "Sb", "Sb", "As", "As", "As", "Ga", "Ga", "Ga", "As", "Ga", "Ga", "Ga", "Ga", "Ga", "Sb", "Sb", "Sb", "Sb", "As", "Ga", "As", "Ga", "As", "Ga", "As", "Ga", "Ga", "Sb", "Ga", "Sb", "Ga", "Sb", "Ga", "Sb", "As", "Ga", "As", "Ga", "As", "Ga", "As", "Ga", "Ga", "Sb", "Ga", "Sb", "Ga", "Sb", "Ga", "Sb", "As", "Ga", "As", "Ga", "As", "Ga", "As", "Ga", "Ga", "Sb", "Ga", "Sb", "Ga", "Sb", "Ga", "Sb", "As", "As", "As", "As", "Ga", "Ga", "Ga", "Ga", "Ga", "Ga", "Sb", "Sb", "Ga", "Ga", "Sb", "Sb", "As", "As", "Ga", "Ga", "Ga", "As", "Ga", "Ga", "Ge", "Ge", "Ge", "Ge", "Ge", "W", "W", "Ge", "W", "W", "W", "Ge", "Ge", "Ge", "Ge", "Ge", "W", "Ge", "W", "W", "Ge", "W", "W", "Ge", "Ge", "Ge", "Ge", "Ge", "Ge", "Ge", "Ge", "Ge", "Ge", "Ge", "Ge", "Ge", "Ge", "Ge", "Ge", "W", "W", "W", "W", "W", "Ge", "Ge", "Ge", "Ge", "Ge", "Ge", "Ge", "Ge", "Ge", "Ge", "W", "W", "W", "W", "W"], "cartesian_positions_angstrom": [[-4.593, -0.052, -16.238], [-1.836, -4.731, -16.247], [-5.978, -2.38, -16.241], [-8.783, -2.397, -16.223], [-10.158, -9.446, -16.182], [-1.798, -0.019, -16.2], [-4.613, -9.468, -16.175], [-8.78, -7.148, -16.17], [-4.622, -4.77, -16.193], [-5.97, -7.117, -16.163], [-3.214, -2.39, -16.299], [-3.191, -7.143, -16.264], [-7.392, -9.453, -16.253], [-7.395, -0.069, -16.26], [-7.374, -4.72, -16.232], [-5.217, -1.192, -14.032], [-9.572, -3.591, -14.057], [-5.272, -10.673, -14.0], [-8.06, -10.628, -13.943], [-2.551, -5.977, -13.925], [-10.891, -10.722, -13.971], [-5.27, -5.942, -13.962], [-8.067, -5.878, -13.948], [-3.917, -3.512, -13.849], [-2.518, -1.269, -13.854], [-9.483, -8.292, -13.791], [-6.732, -3.455, -13.753], [-6.695, -8.302, -13.647], [-3.898, -8.273, -13.694], [-8.073, -1.234, -13.686], [-4.568, -0.46, -11.582], [-8.958, -6.694, -11.497], [-8.083, 0.366, -11.538], [-4.062, -5.839, -11.525], [-6.62, -4.927, -11.5], [-1.875, -4.303, -11.446], [-6.452, -10.56, -11.433], [-10.056, -9.863, -11.354], [-8.248, -1.347, -9.548], [-4.212, -7.272, -9.423], [-4.202, -1.523, -9.374], [-6.253, -2.916, -9.511], [-6.262, -8.734, -9.468], [-2.008, -2.704, -9.409], [-8.355, -7.41, -9.193], [-10.498, -8.616, -9.158], [-8.348, -0.139, -7.331], [-4.194, -5.959, -7.303], [-4.176, -0.106, -7.312], [-8.35, -5.941, -7.236], [-6.242, -10.343, -7.36], [-2.083, -4.369, -7.346], [-6.28, -4.388, -7.33], [-10.464, -10.372, -7.26], [-8.351, -7.381, -5.22], [-10.439, -8.755, -5.22], [-4.176, -7.381, -5.22], [-6.264, -8.755, -5.22], [-4.176, -1.476, -5.22], [-6.264, -2.85, -5.22], [-8.351, -1.476, -5.22], [-2.088, -2.85, -5.22], [-8.351, -6.008, -3.132], [-10.439, -10.334, -3.132], [-4.176, -6.008, -3.132], [-6.264, -10.334, -3.132], [-4.176, -0.103, -3.132], [-6.264, -4.429, -3.132], [-8.351, -0.103, -3.132], [-2.088, -4.429, -3.132], [-8.351, -7.381, -1.044], [-10.439, -8.755, -1.044], [-4.176, -7.381, -1.044], [-6.264, -8.755, -1.044], [-4.176, -1.476, -1.044], [-6.264, -2.85, -1.044], [-8.351, -1.476, -1.044], [-2.088, -2.85, -1.044], [-8.351, -6.008, 1.044], [-10.439, -10.334, 1.044], [-4.176, -6.008, 1.044], [-6.264, -10.334, 1.044], [-4.176, -0.103, 1.044], [-6.264, -4.429, 1.044], [-8.351, -0.103, 1.044], [-2.088, -4.429, 1.044], [-8.351, -7.381, 3.132], [-10.439, -8.755, 3.132], [-4.176, -7.381, 3.132], [-6.264, -8.755, 3.132], [-4.176, -1.476, 3.132], [-6.264, -2.85, 3.132], [-8.351, -1.476, 3.132], [-2.088, -2.85, 3.132], [-8.351, -6.008, 5.22], [-10.439, -10.334, 5.22], [-4.176, -6.008, 5.22], [-6.264, -10.334, 5.22], [-4.176, -0.103, 5.22], [-6.264, -4.429, 5.22], [-8.351, -0.103, 5.22], [-2.088, -4.429, 5.22], [-8.362, -1.498, 7.248], [-4.182, -7.384, 7.3], [-4.203, -1.492, 7.294], [-8.384, -7.358, 7.314], [-6.275, -2.84, 7.276], [-6.309, -8.726, 7.293], [-10.445, -8.744, 7.337], [-2.112, -2.886, 7.354], [-8.264, 0.021, 9.175], [-4.146, -6.012, 9.382], [-6.319, -10.42, 9.285], [-6.234, -4.439, 9.322], [-4.238, -0.193, 9.425], [-8.317, -6.04, 9.424], [-2.062, -4.39, 9.532], [-10.412, -10.192, 9.566], [-8.293, -1.167, 11.29], [-4.556, -7.434, 11.39], [-2.057, -2.518, 11.45], [-6.475, -9.113, 11.503], [-6.991, -3.267, 11.513], [-4.544, -1.47, 11.695], [-8.235, -6.253, 11.952], [-11.396, -9.554, 12.062], [-9.365, -11.144, 13.094], [-9.591, -8.134, 13.383], [-4.714, -4.724, 13.599], [-1.85, -4.807, 13.574], [-2.085, 0.019, 13.611], [-7.715, -0.027, 13.684], [-3.504, -7.087, 13.73], [-6.282, -6.999, 13.71], [-7.421, -4.555, 13.775], [-7.479, -9.473, 13.81], [-3.219, -2.477, 13.774], [-6.06, -2.198, 13.801], [-4.849, -9.502, 13.81], [-8.917, -2.396, 13.803], [-11.006, -10.627, 15.855], [-8.241, -5.9, 15.899], [-5.468, -1.191, 16.141], [-8.285, -10.651, 15.958], [-9.644, -8.254, 16.078], [-5.425, -5.896, 16.053], [-2.661, -5.925, 15.961], [-5.483, -10.634, 16.082], [-9.633, -3.561, 16.083], [-2.723, -1.18, 15.983], [-4.041, -8.239, 15.997], [-4.029, -3.534, 16.009], [-6.906, -8.288, 16.039], [-8.236, -1.119, 16.035], [-6.832, -3.558, 16.068], [-1.965, -4.697, 18.361], [-6.136, -2.319, 18.385], [-1.983, 0.03, 18.369], [-10.332, -9.425, 18.324], [-6.143, -7.044, 18.346], [-8.964, -2.386, 18.367], [-4.787, -0.007, 18.385], [-4.783, -9.48, 18.354], [-8.959, -7.105, 18.333], [-4.776, -4.748, 18.362], [-7.562, 0.016, 18.381], [-7.557, -9.451, 18.375], [-3.385, -7.082, 18.383], [-7.548, -4.723, 18.367], [-3.363, -2.356, 18.393], [-8.238, -5.871, 20.695], [-4.051, -3.499, 20.71], [-8.238, -1.146, 20.701], [-8.239, -10.594, 20.729], [-4.063, -8.237, 20.69], [-6.879, -3.565, 20.722], [-2.693, -1.2, 20.714], [-11.057, -10.654, 20.7], [-6.88, -8.295, 20.69], [-2.698, -5.931, 20.696], [-5.466, -1.174, 20.712], [-5.479, -10.62, 20.711], [-9.639, -8.274, 20.678], [-5.474, -5.886, 20.686], [-9.635, -3.534, 20.702]]}}, {"contact_face": "(001)", "contact_strains_percent": [2.6, -3.3], "area_angstrom2": 98.6, "formula": "As25Ga51Ge58Sb28W27", "electron_barrier_eV": -0.05, "hole_barrier_eV": 0.46, "interface_energy_J_per_m2": 1.08, "k_mesh": [4, 2, 1], "largest_force_eV_per_angstrom": 0.11, "relaxation_settled": true, "thickest_mixed_layer_angstrom": 0.1, "contact_atoms": 85, "contact_atoms_over_3.6_angstrom_from_the_semiconductors": 61, "structure_from_the_learned_potential": {"lattice_angstrom": [[4.176, 5.905, 0.0], [-12.527, 5.905, 0.0], [1.751, -4.666, 41.382]], "species": ["W", "W", "W", "W", "W", "W", "W", "W", "W", "Ge", "Ge", "Ge", "Ge", "Ge", "Ge", "Ge", "Ge", "Ge", "Ge", "Ge", "Ge", "Ga", "Sb", "Sb", "Sb", "Sb", "Ga", "Ga", "As", "As", "Ga", "Ga", "Ga", "As", "As", "Ga", "Ga", "Ga", "Ga", "Ga", "Sb", "Sb", "Sb", "Sb", "As", "Ga", "As", "Ga", "As", "Ga", "As", "Ga", "Ga", "Sb", "Ga", "Sb", "Ga", "Sb", "Ga", "Sb", "As", "Ga", "As", "Ga", "As", "Ga", "As", "Ga", "Ga", "Sb", "Ga", "Sb", "Ga", "Sb", "Ga", "Sb", "As", "Ga", "As", "Ga", "As", "Ga", "As", "Ga", "Ga", "Sb", "Ga", "Sb", "Ga", "Sb", "Ga", "Sb", "As", "As", "As", "As", "Ga", "Ga", "Ga", "Ga", "Ga", "Ga", "Sb", "Ga", "Ga", "Sb", "Sb", "Sb", "As", "As", "Ga", "Ga", "As", "Ga", "As", "Ga", "Sb", "Ga", "Ga", "Sb", "Ga", "Sb", "Sb", "Ga", "Ge", "As", "Ge", "Ge", "Ge", "Ge", "Ge", "Ge", "Ge", "Ge", "Ge", "W", "W", "W", "W", "W", "W", "W", "W", "W", "Ge", "Ge", "Ge", "Ge", "Ge", "Ge", "Ge", "Ge", "Ge", "Ge", "Ge", "Ge", "Ge", "Ge", "Ge", "Ge", "Ge", "Ge", "W", "W", "W", "W", "W", "W", "W", "W", "W", "Ge", "Ge", "Ge", "Ge", "Ge", "Ge", "Ge", "Ge", "Ge", "Ge", "Ge", "Ge", "Ge", "Ge", "Ge", "Ge", "Ge", "Ge"], "cartesian_positions_angstrom": [[-6.234, 7.131, -15.662], [-3.064, 6.539, -15.678], [-9.414, 7.846, -15.541], [-3.562, 3.264, -15.661], [3.435, 5.347, -15.634], [0.159, 5.989, -15.623], [-5.758, 10.397, -15.599], [-0.329, 2.698, -15.573], [-6.722, 3.913, -15.636], [-11.442, 5.448, -13.77], [2.068, 7.218, -14.249], [-1.232, 7.848, -14.251], [-4.29, 8.461, -14.198], [-4.927, 5.246, -14.214], [-2.058, 4.597, -14.114], [-7.155, 8.676, -13.868], [-8.189, 5.777, -14.085], [-11.179, 8.076, -13.636], [0.294, 4.57, -13.474], [-9.406, 9.867, -13.479], [-4.248, 5.874, -11.718], [-8.314, 5.994, -11.522], [-6.252, 7.632, -11.49], [-1.981, 7.342, -11.643], [-2.059, 1.341, -11.547], [-10.602, 7.27, -11.186], [0.042, 5.692, -11.252], [-8.44, 11.409, -11.373], [-8.3, 4.506, -9.471], [-4.183, 4.481, -9.525], [-2.082, 8.982, -9.532], [-2.107, 3.058, -9.497], [-6.193, 9.044, -9.317], [-0.026, 4.38, -9.232], [-8.365, 10.242, -9.244], [-10.466, 8.973, -9.241], [-8.305, 5.795, -7.317], [-4.145, 5.795, -7.334], [-0.032, 5.841, -7.244], [-8.387, 11.729, -7.264], [-2.094, 7.432, -7.375], [-2.122, 1.503, -7.356], [-6.221, 7.377, -7.31], [-10.431, 7.317, -7.25], [-8.351, 4.429, -5.22], [-6.264, 8.96, -5.22], [-4.176, 4.429, -5.22], [-6.264, 3.055, -5.22], [-8.351, 10.334, -5.22], [2.088, 3.055, -5.22], [0.0, 4.429, -5.22], [-2.088, 3.055, -5.22], [-8.351, 5.803, -3.132], [-6.264, 7.381, -3.132], [-4.176, 5.803, -3.132], [-2.088, 7.381, -3.132], [-8.351, 11.708, -3.132], [-10.439, 7.381, -3.132], [0.0, 5.803, -3.132], [-2.088, 1.476, -3.132], [-8.351, 4.429, -1.044], [-6.264, 8.96, -1.044], [-4.176, 4.429, -1.044], [-6.264, 3.055, -1.044], [-8.351, 10.334, -1.044], [2.088, 3.055, -1.044], [0.0, 4.429, -1.044], [-2.088, 3.055, -1.044], [-8.351, 5.803, 1.044], [-6.264, 7.381, 1.044], [-4.176, 5.803, 1.044], [-2.088, 7.381, 1.044], [-8.351, 11.708, 1.044], [-10.439, 7.381, 1.044], [0.0, 5.803, 1.044], [-2.088, 1.476, 1.044], [-8.351, 4.429, 3.132], [-6.264, 8.96, 3.132], [-4.176, 4.429, 3.132], [-6.264, 3.055, 3.132], [-8.351, 10.334, 3.132], [2.088, 3.055, 3.132], [0.0, 4.429, 3.132], [-2.088, 3.055, 3.132], [-8.351, 5.803, 5.22], [-6.264, 7.381, 5.22], [-4.176, 5.803, 5.22], [-2.088, 7.381, 5.22], [-8.351, 11.708, 5.22], [-10.439, 7.381, 5.22], [0.0, 5.803, 5.22], [-2.088, 1.476, 5.22], [0.002, 4.422, 7.278], [-4.193, 4.413, 7.276], [-8.338, 10.336, 7.321], [-8.356, 4.425, 7.335], [-2.085, 3.064, 7.281], [-10.42, 8.959, 7.302], [-2.11, 8.947, 7.322], [-6.269, 8.942, 7.338], [-0.025, 5.845, 9.305], [-4.231, 5.817, 9.311], [-2.069, 1.438, 9.331], [-8.306, 11.702, 9.419], [-8.329, 5.763, 9.459], [-10.394, 7.369, 9.39], [-2.137, 7.379, 9.437], [-6.288, 7.409, 9.484], [-0.001, 4.387, 11.296], [-4.243, 4.36, 11.307], [-2.116, 3.142, 11.289], [-10.393, 9.058, 11.374], [-8.31, 10.392, 11.565], [-2.148, 8.92, 11.588], [-8.372, 4.447, 11.631], [-6.251, 8.95, 11.65], [-2.168, 1.498, 13.264], [-4.148, 5.652, 13.339], [0.09, 5.675, 13.347], [-10.448, 7.565, 13.481], [-8.34, 11.872, 13.614], [-2.052, 7.17, 13.625], [-6.198, 7.262, 13.73], [-8.458, 5.819, 13.778], [-3.982, 4.49, 15.565], [-1.058, 3.641, 15.717], [0.922, 5.327, 15.758], [-3.0, 2.047, 15.74], [1.353, 2.712, 15.817], [-9.192, 5.179, 16.181], [-6.34, 4.539, 16.188], [-8.276, 11.665, 16.168], [-8.476, 8.389, 16.25], [-5.479, 7.779, 16.311], [-2.209, 7.145, 16.323], [2.49, 4.446, 17.639], [-1.204, 1.845, 17.645], [-4.62, 2.625, 17.671], [-6.806, 9.761, 17.703], [-4.116, 5.913, 17.707], [-10.515, 7.061, 17.705], [-3.655, 9.097, 17.739], [-0.854, 5.251, 17.693], [-7.324, 6.474, 17.754], [1.058, 6.504, 18.775], [-2.687, 3.882, 18.788], [0.587, 3.194, 18.84], [-5.934, 4.526, 18.948], [-8.222, 11.706, 18.935], [-8.699, 8.447, 18.957], [-9.157, 5.148, 19.003], [-2.236, 7.17, 19.001], [-5.483, 7.801, 19.045], [-0.807, 5.158, 20.345], [-1.3, 1.906, 20.327], [2.405, 4.534, 20.343], [-4.058, 5.79, 20.402], [-4.503, 2.54, 20.357], [-7.318, 6.481, 20.431], [-3.595, 9.11, 20.433], [-10.573, 7.16, 20.383], [-6.858, 9.778, 20.414], [-2.219, 7.146, 21.737], [-2.676, 3.857, 21.692], [1.032, 6.482, 21.68], [-5.46, 7.808, 21.777], [-5.926, 4.518, 21.766], [-8.713, 8.465, 21.724], [-9.169, 5.171, 21.771], [0.565, 3.204, 21.68], [-8.248, 11.731, 21.716], [-0.837, 5.178, 23.03], [-1.285, 1.873, 23.017], [2.432, 4.507, 23.03], [-4.087, 5.857, 23.094], [-4.544, 2.561, 23.051], [-7.302, 6.48, 23.109], [-3.617, 9.126, 23.133], [-10.548, 7.098, 23.069], [-6.817, 9.764, 23.112], [-2.2, 7.121, 24.517], [-2.671, 3.84, 24.465], [1.037, 6.447, 24.423], [-5.417, 7.836, 24.687], [-5.922, 4.524, 24.577], [-8.728, 8.487, 24.462], [-9.168, 5.196, 24.7], [0.541, 3.198, 24.413], [-8.256, 11.738, 24.519]]}, "structure_relaxed_in_r2scan": {"lattice_angstrom": [[4.176, 5.905, 0.0], [-12.527, 5.905, 0.0], [1.811, -4.629, 41.335]], "species": ["W", "W", "W", "W", "W", "W", "W", "W", "W", "Ge", "Ge", "Ge", "Ge", "Ge", "Ge", "Ge", "Ge", "Ge", "Ge", "Ge", "Ge", "Ga", "Sb", "Sb", "Sb", "Sb", "Ga", "Ga", "As", "As", "Ga", "Ga", "Ga", "As", "As", "Ga", "Ga", "Ga", "Ga", "Ga", "Sb", "Sb", "Sb", "Sb", "As", "Ga", "As", "Ga", "As", "Ga", "As", "Ga", "Ga", "Sb", "Ga", "Sb", "Ga", "Sb", "Ga", "Sb", "As", "Ga", "As", "Ga", "As", "Ga", "As", "Ga", "Ga", "Sb", "Ga", "Sb", "Ga", "Sb", "Ga", "Sb", "As", "Ga", "As", "Ga", "As", "Ga", "As", "Ga", "Ga", "Sb", "Ga", "Sb", "Ga", "Sb", "Ga", "Sb", "As", "As", "As", "As", "Ga", "Ga", "Ga", "Ga", "Ga", "Ga", "Sb", "Ga", "Ga", "Sb", "Sb", "Sb", "As", "As", "Ga", "Ga", "As", "Ga", "As", "Ga", "Sb", "Ga", "Ga", "Sb", "Ga", "Sb", "Sb", "Ga", "Ge", "As", "Ge", "Ge", "Ge", "Ge", "Ge", "Ge", "Ge", "Ge", "Ge", "W", "W", "W", "W", "W", "W", "W", "W", "W", "Ge", "Ge", "Ge", "Ge", "Ge", "Ge", "Ge", "Ge", "Ge", "Ge", "Ge", "Ge", "Ge", "Ge", "Ge", "Ge", "Ge", "Ge", "W", "W", "W", "W", "W", "W", "W", "W", "W", "Ge", "Ge", "Ge", "Ge", "Ge", "Ge", "Ge", "Ge", "Ge", "Ge", "Ge", "Ge", "Ge", "Ge", "Ge", "Ge", "Ge", "Ge"], "cartesian_positions_angstrom": [[-6.336, 7.074, -15.64], [-3.171, 6.504, -15.584], [-9.49, 7.847, -15.488], [-3.668, 3.18, -15.559], [3.384, 5.307, -15.61], [0.126, 6.052, -15.587], [-5.836, 10.379, -15.548], [-0.371, 2.682, -15.489], [-6.76, 3.918, -15.548], [-11.524, 5.387, -13.704], [2.062, 7.183, -14.19], [-1.394, 7.786, -14.182], [-4.293, 8.532, -13.988], [-5.035, 5.244, -14.167], [-2.515, 4.45, -13.718], [-7.18, 8.602, -13.812], [-8.357, 5.774, -14.048], [-11.245, 8.051, -13.559], [-0.0, 4.521, -13.537], [-9.478, 9.804, -13.493], [-4.159, 5.74, -11.721], [-8.342, 5.986, -11.534], [-6.205, 7.538, -11.487], [-2.01, 7.38, -11.594], [-2.079, 1.266, -11.525], [-10.598, 7.32, -11.118], [-0.018, 5.649, -11.311], [-8.374, 11.434, -11.338], [-8.313, 4.525, -9.466], [-4.172, 4.458, -9.49], [-2.097, 9.01, -9.494], [-2.11, 3.019, -9.503], [-6.175, 9.026, -9.341], [-0.053, 4.386, -9.239], [-8.327, 10.256, -9.213], [-10.452, 9.044, -9.237], [-8.312, 5.806, -7.317], [-4.146, 5.785, -7.327], [-0.041, 5.835, -7.253], [-8.36, 11.739, -7.256], [-2.1, 7.434, -7.366], [-2.116, 1.486, -7.351], [-6.216, 7.375, -7.315], [-10.423, 7.351, -7.262], [-8.351, 4.429, -5.22], [-6.264, 8.96, -5.22], [-4.176, 4.429, -5.22], [-6.264, 3.055, -5.22], [-8.351, 10.334, -5.22], [2.088, 3.055, -5.22], [0.0, 4.429, -5.22], [-2.088, 3.055, -5.22], [-8.351, 5.803, -3.132], [-6.264, 7.381, -3.132], [-4.176, 5.803, -3.132], [-2.088, 7.381, -3.132], [-8.351, 11.708, -3.132], [-10.439, 7.381, -3.132], [0.0, 5.803, -3.132], [-2.088, 1.476, -3.132], [-8.351, 4.429, -1.044], [-6.264, 8.96, -1.044], [-4.176, 4.429, -1.044], [-6.264, 3.055, -1.044], [-8.351, 10.334, -1.044], [2.088, 3.055, -1.044], [0.0, 4.429, -1.044], [-2.088, 3.055, -1.044], [-8.351, 5.803, 1.044], [-6.264, 7.381, 1.044], [-4.176, 5.803, 1.044], [-2.088, 7.381, 1.044], [-8.351, 11.708, 1.044], [-10.439, 7.381, 1.044], [0.0, 5.803, 1.044], [-2.088, 1.476, 1.044], [-8.351, 4.429, 3.132], [-6.264, 8.96, 3.132], [-4.176, 4.429, 3.132], [-6.264, 3.055, 3.132], [-8.351, 10.334, 3.132], [2.088, 3.055, 3.132], [0.0, 4.429, 3.132], [-2.088, 3.055, 3.132], [-8.351, 5.803, 5.22], [-6.264, 7.381, 5.22], [-4.176, 5.803, 5.22], [-2.088, 7.381, 5.22], [-8.351, 11.708, 5.22], [-10.439, 7.381, 5.22], [0.0, 5.803, 5.22], [-2.088, 1.476, 5.22], [0.005, 4.417, 7.265], [-4.196, 4.418, 7.283], [-8.34, 10.352, 7.323], [-8.35, 4.426, 7.317], [-2.09, 3.059, 7.295], [-10.418, 8.961, 7.298], [-2.109, 8.938, 7.332], [-6.272, 8.953, 7.332], [-0.004, 5.828, 9.293], [-4.234, 5.819, 9.328], [-2.072, 1.456, 9.359], [-8.307, 11.724, 9.429], [-8.31, 5.768, 9.428], [-10.377, 7.372, 9.377], [-2.12, 7.358, 9.438], [-6.282, 7.434, 9.474], [0.02, 4.367, 11.261], [-4.272, 4.38, 11.334], [-2.132, 3.179, 11.315], [-10.354, 9.05, 11.368], [-8.312, 10.432, 11.574], [-2.14, 8.882, 11.59], [-8.333, 4.441, 11.568], [-6.246, 9.012, 11.605], [-2.168, 1.532, 13.28], [-4.173, 5.584, 13.449], [0.112, 5.688, 13.281], [-10.399, 7.421, 13.376], [-8.37, 11.857, 13.688], [-2.071, 7.124, 13.618], [-6.179, 7.362, 13.681], [-8.323, 5.716, 13.751], [-4.252, 4.446, 15.674], [-1.133, 3.592, 15.743], [0.867, 5.055, 15.632], [-3.039, 1.881, 15.765], [2.046, 2.656, 15.727], [-9.228, 5.328, 16.214], [-6.828, 4.51, 15.764], [-8.364, 11.758, 16.2], [-7.956, 8.595, 15.821], [-5.455, 7.715, 16.285], [-2.156, 7.156, 16.283], [2.462, 4.489, 17.62], [-1.25, 1.876, 17.659], [-4.599, 2.624, 17.623], [-6.78, 9.836, 17.65], [-4.059, 5.982, 17.722], [-10.614, 7.009, 17.726], [-3.683, 9.075, 17.656], [-0.882, 5.226, 17.665], [-7.334, 6.514, 17.675], [1.024, 6.504, 18.775], [-2.698, 3.909, 18.818], [0.57, 3.19, 18.813], [-5.951, 4.563, 18.803], [-8.289, 11.715, 18.976], [-8.722, 8.459, 18.802], [-9.152, 5.184, 18.999], [-2.204, 7.195, 18.992], [-5.501, 7.827, 19.016], [-0.824, 5.16, 20.336], [-1.318, 1.933, 20.333], [2.384, 4.517, 20.34], [-4.08, 5.807, 20.387], [-4.515, 2.569, 20.342], [-7.332, 6.517, 20.402], [-3.594, 9.131, 20.41], [-10.584, 7.196, 20.385], [-6.883, 9.793, 20.407], [-2.228, 7.162, 21.728], [-2.682, 3.859, 21.698], [1.015, 6.493, 21.649], [-5.468, 7.84, 21.786], [-5.944, 4.555, 21.719], [-8.729, 8.478, 21.692], [-9.166, 5.178, 21.762], [0.535, 3.236, 21.691], [-8.256, 11.747, 21.746], [-0.861, 5.199, 23.02], [-1.301, 1.877, 23.02], [2.425, 4.52, 23.032], [-4.109, 5.874, 23.077], [-4.565, 2.584, 23.032], [-7.312, 6.497, 23.085], [-3.624, 9.151, 23.112], [-10.568, 7.112, 23.065], [-6.832, 9.807, 23.11], [-2.24, 7.141, 24.494], [-2.688, 3.855, 24.531], [1.027, 6.448, 24.413], [-5.429, 7.851, 24.665], [-5.937, 4.537, 24.563], [-8.691, 8.502, 24.451], [-9.178, 5.234, 24.664], [0.493, 3.212, 24.42], [-8.272, 11.757, 24.633]]}}], "notes_on_the_results": {"notes": ["at electron barriers under 0.19 eV the Fermi level is inside r²SCAN's own conduction band, whose electrons may hold the barrier up", "at hole barriers under −0.03 eV the Fermi level is inside r²SCAN's own valence band, whose holes may hold the barrier up", "the search could add or remove atoms at the chemical potentials given, as if from a reservoir, and the interface energy includes what that gained; had the two crystals been their only source, with pure elements left over or the alloy's proportions shifted, the same cells would give 1.20 J/m², or less if those elements reacted in turn"]}, "run_times": ["structure search with the learned potential PET-MAD, 5 runs (185 to 214 atoms): 650 to 1,019 s each on 16 vCPUs (AMD EPYC, Intel Xeon).", "r²SCAN relaxation in our DFT code, 4 runs (185 to 214 atoms): 202 to 1,508 s each on 60 vCPUs (AMD EPYC, Intel Xeon).", "r²SCAN single point in our DFT code (214 atoms): 2,428 s on 60 vCPUs (Intel Xeon).", "r²SCAN single point in our DFT code, 3 runs (185 to 190 atoms): 130 to 331 s each on 60 vCPUs (Intel Xeon)."]}